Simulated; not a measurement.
{"formula": "Sr2EuBiO6", "space_group": "R-3", "property": "relaxed structure and formation energy", "method": {"name": "r²SCAN", "program": "dft", "known_error": "On oxides and halides in our tests, it missed measured formation enthalpies by 0.07 eV per atom and volumes by 1% on average. Its competing phases and elements may have used any of our builds. Put on one zero, their energies agreed within 0.13 meV per atom in nine of ten, but about one magnetic run in fifty ended in another state."}, "notes": ["A learned potential took the relaxation's first steps, and DFT finished it. No distortion of lower symmetry was looked for, except any that an order of spins or orbitals brings, so the crystal may be unstable against one.", "The values with spin–orbit coupling rest on a further run, with no atom moved and the spins started along c. All the others leave it out. In our tests on four compounds of Pb, formation energies lay 0.12 eV per atom below measured enthalpies on average without the coupling, and 0.03 below with it.", "The hull is built from a list of measured and predicted phases of these elements, in the same method. Most of those were relaxed by a learned potential and then loosely by DFT, which in a few left the potential's cell as it was.", "Without spin–orbit coupling, which lowers free atoms of Tl, Pb, Bi and Po, the cohesive energy is too high.", "Through its 9 O, Sr shares faces with 1 Eu and 1 Bi, edges with 6 Sr, 3 Eu and 3 Bi, and corners with 6 Sr. Through its 6 O, Eu shares faces with 2 Sr, edges with 6 Sr, and corners with 6 Bi. Through its 6 O, Bi shares faces with 2 Sr, edges with 6 Sr, and corners with 6 Eu.", "r²SCAN puts Eu's filled 4f levels too high, which narrows the gap of a compound of divalent Eu or closes it, and its volume can be 5% too small. It also binds trivalent Eu too weakly, by about 0.6 eV for each Eu atom beyond its usual error, in our test against measurement.", "Beside the open 4f shell of trivalent Ce, Eu or Yb, the gap in r²SCAN usually opens at the 4f levels, and was 4 to 8 times too narrow in our tests on five oxides.", "r²SCAN can choose the wrong magnetic order, or give one to a crystal that really has none."], "caution": "Some of these results are doubtful; see the notes after them.", "structure": {"cell": {"a": 6.064, "c": 14.449}, "sites": [["Sr", "6c", 0, 0, 0.2602], ["Eu", "3a", 0, 0, 0], ["Bi", "3b", 0, 0, 0.5], ["O", "18f", 0.0228, 0.4232, 0.2507]], "relaxed_in": "r²SCAN", "before_relaxation": {"source": "a calculated one from the Alexandria database", "space_group": "R-3", "cell": {"a": 6.136, "c": 14.723}, "sites": [["Sr", "6c", 0, 0, 0.263], ["Eu", "3a", 0, 0, 0], ["Bi", "3b", 0, 0, 0.5], ["O", "18f", 0.0225, 0.4201, 0.2517]]}}, "values": {"formation_energy_eV_per_atom": -2.454, "energy_above_hull_meV_per_atom": 16, "cohesive_energy_eV_per_atom": 4.96, "band_gap_eV": 0.44, "gap_is_direct": false, "least_direct_gap_eV": 0.49, "density_g_per_cm3": 6.84, "volume_Å3_per_atom": 15.34, "magnetic_order": "ferromagnetic", "kind_of_order_is_decided_in_this_method": false, "net_moment_μB_per_formula_unit": 6.0, "formation_energy_with_spin_orbit_eV_per_atom": -2.416, "band_gap_with_spin_orbit_eV": 0.39, "dimensions_of_bonding": 3, "is_polar": false, "nearest_neighbours_Å": {"Bi–O": 2.1, "Eu–O": 2.28, "Sr–O": 2.5}, "neighbours": {"Sr": "9 O (3 at 2.50, 3 at 2.83 and 3 at 3.22 Å) [3 more O at 3.57 Å]", "Eu": "6 O at 2.28 Å [EuO₆ octahedron, angles 85 to 95°]", "Bi": "6 O at 2.10 Å [BiO₆ octahedron]", "O": "1 Bi at 2.10 Å, 1 Eu at 2.28 Å and 3 Sr (1 at 2.50, 1 at 2.83 and 1 at 3.22 Å)"}, "shortest_distances_of_other_pairs_Å": {"Sr–Bi": 3.46, "Sr–Eu": 3.66}, "lowest_mixture_of_other_formulas": [{"formula": "Sr4Bi2O9", "space_group": "P2_1/c", "share_of_atoms": 0.75, "formation_energy_eV_per_atom": -2.206, "structure_is_by_analogy": true}, {"formula": "Eu2O3", "space_group": "Ia-3", "share_of_atoms": 0.25, "formation_energy_eV_per_atom": -3.137}], "energy_above_that_mixture_meV_per_atom": -16}, "notes_on_the_results": {"notes": ["The formation energy is relative to fcc Sr (ferromagnetic in r²SCAN, unlike the real metal; the moments lower that metal by about 8 meV per Sr atom), distorted bcc Eu (antiferromagnetic in r²SCAN), rhombohedral Bi and O₂ molecules.", "The crystal lies 16 meV per atom above another structure of this formula, one from the Materials Project in space group P2_1/c. That structure has a formation energy of −2.471 eV per atom and 15.2 Å³ per atom, and is listed with 20 atoms in its primitive cell. On its own mesh of k-points, that structure's gap is 0.6 eV in r²SCAN (a full calculation may find another magnetic order, and a gap that differs by about 1 eV).", "Its Eu has a moment of about 6 μB, which marks it as trivalent, or nearly so. The real trivalent ion has no moment in its ground state, since its orbital moment, which is left out here, cancels its spin. r²SCAN also puts its one empty majority-spin 4f level at or just above the Fermi level, which closes any real gap or makes it far too narrow.", "The magnetic order is undecided, since the lowest states are too close to rank with confidence.", "The gap depends on the order: in r²SCAN and on the same k-points, another state, with opposed spins and no net moment, has a gap that is 0.16 eV wider.", "The band gap is indirect, from the zone-boundary point k = (0.5, 0, 0.5) to the zone-boundary point k = (0, 0, 1.5). Both edges of the gap belong to the majority spin. The least direct gap within one spin lies at the zone-boundary point k = (0, 0, 1.5). Here k is in the reciprocal axes of the conventional cell.", "Spin–orbit coupling changes the gap by at most a third, and on average narrows the direct gaps by under a third of the least one, so the bands are taken not to be inverted by it."]}, "run_times": {"relaxation_and_ground_state": ["The learned potential PET-OMat, first guess at the structure, which DFT may not use (10 atoms): 6 s on 4 vCPUs (AMD EPYC).", "r²SCAN single point, 3 runs (10 atoms, spin-polarised): from 14 s (4×4×4 k-mesh) to 17 s (128 k-points, light settings) on 4 vCPUs (Intel Xeon), summing to 47 s.", "r²SCAN single point, 6 runs (spin-polarised): from 5 s (10 atoms, 7×7×7 k-mesh) to 43 s (20 atoms, 200 k-points) on 16 vCPUs, summing to 89 s.", "r²SCAN relaxation (10 atoms, 5×5×5 k-mesh, spin-polarised, 6 steps): 15 s on 16 vCPUs (Intel Xeon).", "r²SCAN single point with band energies, 3 runs (10 atoms, 400 k-points, spin-polarised): from 13 s (bands at 33 k-points) to 25 s (bands at 145 k-points) on 16 vCPUs (Intel Xeon), summing to 52 s.", "r²SCAN single point with band energies (10 atoms, 80 k-points, bands at 13 k-points, spin-polarised): 24 s on 4 vCPUs (Intel Xeon).", "r²SCAN+SOC single point with band energies, 2 runs (10 atoms, 80 k-points): 6 s (bands at 13 k-points) and 24 s (with a search for the band edges over many further k-points) on 16 vCPUs.", "Together these used 55 vCPU-minutes."]}}